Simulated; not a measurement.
{"formula": "Fr3Rb2(O2)4", "space_group": "C2/m", "property": "magnetic ground state among collinear orders", "method": {"name": "r²SCAN+rVV10", "program": "dft", "known_error": "On oxides and halides that come out as metals without a U in our tests, it told rightly whether a magnet has a net moment or is an antiferromagnet in 25 of 44, and gave moments to 32 of 38 that have no magnetic order."}, "notes": ["The moments are spins alone, and a site's is that within a sphere whose radius is about 0.4 of its atom's shortest bond.", "A label such as O1 counts that element's sites, in the structure's order.", "The values with spin–orbit coupling rest on a further run, with no atom moved and the spins started along c. All the others leave it out.", "Nearly all the compounds of Fr from which the hull is built are copies of like elements' compounds, so a missing competing phase is likelier than usual.", "r²SCAN+rVV10 can give a metal moments that are too large, or that the real one lacks, and can choose the wrong order."], "caution": "Some of these results are doubtful; see the notes after them.", "values": {"magnetic_order": "ferromagnetic", "kind_of_order_is_decided_in_this_method": false, "net_moment_μB_per_formula_unit": 3.0, "magnetisation_T": 0.11, "site_moments_μB": {"O1": 0.32, "O2": 0.32, "O3": 0.17}, "spin_polarisation_at_fermi_level_percent": -100, "whole_band_gap_of_the_insulating_spin_eV": 3.12, "with_spin_orbit": {"sizes_of_spin_moments_μB": {"O": {"from": 0.17, "to": 0.32}}, "net_spin_moment_μB_per_formula_unit": 2.99}, "without_it_on_the_same_k_points": {"sizes_of_spin_moments_μB": {"O": {"from": 0.17, "to": 0.32}}, "net_spin_moment_μB_per_formula_unit": 3.0}, "list_of_orders": [{"order": "parallel spins", "energy_meV_per_magnetic_atom": 0}, {"order": "spins opposed in all of the O1–O1 pairs at 3.85 Å, half of the O1–O3 pairs at 3.93 Å and half of the O2–O3 pairs at 4.13 Å", "energy_meV_per_magnetic_atom": 0.9}, {"order": "spins opposed in none of the O1–O1 pairs at 3.85 Å, all of the O1–O3 pairs at 3.93 Å and none of the O2–O3 pairs at 4.13 Å", "energy_meV_per_magnetic_atom": 1.2}]}, "structure": {"cell": {"a": 11.198, "b": 9.498, "c": 8.116, "beta": 132.05}, "sites": [["Fr", "2a", 0, 0, 0], ["Fr", "4h", 0, 0.2684, 0.5], ["Rb", "4i", 0.3363, 0, 0.9605], ["O", "4i", 0.1756, 0, 0.5079], ["O", "4i", 0.3264, 0, 0.5907], ["O", "8j", 0.1947, 0.2151, 0]], "relaxed_in": "r²SCAN+rVV10", "starting_structure": "a guess, made by putting other elements into another crystal's structure, with its cell estimated from like compounds, by learned potentials and a fit to DFT's volumes"}, "ground_state": {"method": "r²SCAN+rVV10", "program": "dft", "energy_above_hull_meV_per_atom": 44}, "notes_on_the_results": {"notes": ["By their coarse meshes of k-points, the list's energies can be several meV off.", "The polarisation is averaged over about 0.1 eV, and is negative since it favours the minority spin.", "The magnetic order is undecided, since the lowest states are too close to rank with confidence. One of them has a net moment of 1.0 μB per formula unit, and the values are for another.", "This is the lowest state found from 15 collinear starts. The list's distances and energies, per O, are from rougher runs with fewer k-points, on the structure relaxed from parallel spins. With the full k-points, and relaxed only where that promised a gain, the best other state lies 0.9 meV per O higher. The list leaves out further states, from +1.6 up.", "It is a half-metal, with its gap in the majority spin. The crystal's O₂ or O₃ groups have unpaired electrons, which r²SCAN+rVV10 spreads into a band. The superoxides of K, Rb and Cs are really insulators (Kováčik et al., 2012, arXiv:1206.1423), and this crystal may well be one too."]}}